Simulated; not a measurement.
{"material": "amorphous Ti₀.₆Be₀.₄O₁.₃₇N₀.₁₅ on GaN", "family": "amorphous insulators on GaN and silicon carbide", "design": {"channel": "GaN", "host": "Ti", "guest": "Be", "share": 0.4, "nitrogen": 0.1}, "what": "one periodic stack of amorphous Ti₀.₆Be₀.₄O₁.₃₇N₀.₁₅ and GaN(0001), with two interfaces", "formula": "Be20Ga120Ti30H18N128O77", "method": "Quenched from the melt with the learned potential PET-MAD, and partly relaxed in r²SCAN with the channel's inner planes held. The barriers use this stack's line-up, HSE06 edges for the channel, and dielectric-dependent PBE0 edges for the vibrating glass. The channel is two mirrored halves, whose backs are capped with hydrogen and face each other across a gap.", "check_against_measurements": {"summary": "Barriers for holes were compared with 18 photoemission values from three groups, mostly of simple oxides on GaN. A change of insulator within one group's values was 0.63 eV off, against 1.03 eV for predicting no change, but among the metal oxides alone it was hardly better than predicting no change. Barriers for electrons failed the same check (1.6 eV off, no better than no change), and oxynitrides, the interface's own dipole and the other properties are unchecked.", "properties": {"barrier for holes": {"bar": "missed, with an error in a change of 0.63 eV, where 0.5 was allowed and predicting no change gives 1.03", "least_change_taken_as_resolved": "0.65 eV"}}, "failed": {"barrier for electrons": "an error in a change of 1.63 eV, against a bar of 0.50 and 1.60 for predicting no change"}}, "known_limit": "Against 12 measured cases on GaN and SiC, ten of this method's conduction edges were within about 0.8 eV, as often high as low. MgO's was about 3 eV too low, and that of an oxide of Al and Ti 1.5 eV too high. So a change in the barrier for electrons between insulators was no better than predicting none.", "caveats": ["By our own rule, a cell is partly crystallised if its cations' strongest Bragg peak is over half a perfect crystal's. Glassy ones have 0.15 to 0.4 of it, and some lie between.", "The hybrid's gaps of these glasses can miss those of real films by about 2 eV either way. Silica's is 9.9 eV against a measured 8.9 (Afanas'ev and Stesmans, 2000), and MgO's barriers on GaN are 2.3 eV for holes and 0.1 for electrons, against a measured 1.2 and 2.8 (Supardan and colleagues, 2019)."], "against_photoemission": "This very pair wasn't compared. In the check's TiO₂ on GaN, the insulator's conduction edge over the channel's valence edge is 0.53 eV above one group's measured value, and the barrier for holes is 0.34 eV above one group's measured value. Nitrogen moves the valence edge, and this design may miss by another amount.", "quench_ps": 14.1, "partly_crystallised": false, "strongest_bragg_peak_of_the_cations": 0.174, "barriers_ev": {"electrons": 0.746, "holes": 0.441}, "r2scan_gap_at_one_k_point_ev": 1.738, "largest_force_left_ev_angstrom": 0.103, "structure_from_learned_potential": {"lattice_angstrom": [[9.567, 5.524, 0.0], [-9.567, 5.524, 0.0], [0.0, 0.0, 46.402]], "sites_fractional": [["Ga", 0.9916, 0.4948, 0.6047], ["Ga", 0.1595, 0.8274, 0.6066], ["Ga", 0.9933, 0.0002, 0.6067], ["Ga", 0.1669, 0.3324, 0.6029], ["Ga", 0.3316, 0.6662, 0.6041], ["Ga", 0.3276, 0.1618, 0.6043], ["Ga", 0.4965, 0.4993, 0.6038], ["Ga", 0.6665, 0.8374, 0.6027], ["Ga", 0.4973, 0.9999, 0.6053], ["Ga", 0.6604, 0.332, 0.6061], ["Ga", 0.8294, 0.6635, 0.6051], ["Ga", 0.8338, 0.1693, 0.6056], ["N", 0.162, 0.662, 0.5918], ["N", 0.3262, 0.992, 0.5912], ["N", 0.1611, 0.161, 0.5907], ["N", 0.3325, 0.5002, 0.5902], ["N", 0.4978, 0.8351, 0.5905], ["N", 0.4945, 0.3318, 0.5907], ["N", 0.6653, 0.6678, 0.5907], ["N", 0.832, 0.0033, 0.5905], ["N", 0.6665, 0.1691, 0.5919], ["N", 0.8266, 0.497, 0.5904], ["N", 0.9947, 0.8337, 0.5926], ["N", 0.9993, 0.3332, 0.5908], ["Ga", 0.1659, 0.6662, 0.5492], ["Ga", 0.3322, 0.9983, 0.5492], ["Ga", 0.1658, 0.1651, 0.5488], ["Ga", 0.3336, 0.5002, 0.5483], ["Ga", 0.4997, 0.834, 0.5486], ["Ga", 0.4996, 0.3331, 0.5487], ["Ga", 0.667, 0.6668, 0.5486], ["Ga", 0.834, 0.0011, 0.5487], ["Ga", 0.667, 0.1674, 0.5493], ["Ga", 0.8321, 0.4993, 0.5487], ["Ga", 0.9995, 0.8338, 0.5496], ["Ga", 0.9996, 0.3333, 0.5487], ["N", 0.0, 0.5, 0.5349], ["N", 0.1667, 0.8333, 0.5349], ["N", 0.0, 0.0, 0.5349], ["N", 0.1667, 0.3333, 0.5349], ["N", 0.3333, 0.6667, 0.5349], ["N", 0.3333, 0.1667, 0.5349], ["N", 0.5, 0.5, 0.5349], ["N", 0.6667, 0.8333, 0.5349], ["N", 0.5, 0.0, 0.5349], ["N", 0.6667, 0.3333, 0.5349], ["N", 0.8333, 0.6667, 0.5349], ["N", 0.8333, 0.1667, 0.5349], ["Ga", 0.0, 0.5, 0.4927], ["Ga", 0.1667, 0.8333, 0.4927], ["Ga", 0.0, 0.0, 0.4927], ["Ga", 0.1667, 0.3333, 0.4927], ["Ga", 0.3333, 0.6667, 0.4927], ["Ga", 0.3333, 0.1667, 0.4927], ["Ga", 0.5, 0.5, 0.4927], ["Ga", 0.6667, 0.8333, 0.4927], ["Ga", 0.5, 0.0, 0.4927], ["Ga", 0.6667, 0.3333, 0.4927], ["Ga", 0.8333, 0.6667, 0.4927], ["Ga", 0.8333, 0.1667, 0.4927], ["N", 0.1667, 0.6667, 0.4789], ["N", 0.3333, 1.0, 0.4789], ["N", 0.1667, 0.1667, 0.4789], ["N", 0.3333, 0.5, 0.4789], ["N", 0.5, 0.8333, 0.4789], ["N", 0.5, 0.3333, 0.4789], ["N", 0.6667, 0.6667, 0.4789], ["N", 0.8333, 1.0, 0.4789], ["N", 0.6667, 0.1667, 0.4789], ["N", 0.8333, 0.5, 0.4789], ["N", 0.0, 0.8333, 0.4789], ["N", 1.0, 0.3333, 0.4789], ["Ga", 0.1667, 0.6667, 0.4367], ["Ga", 0.3333, 1.0, 0.4367], ["Ga", 0.1667, 0.1667, 0.4367], ["Ga", 0.3333, 0.5, 0.4367], ["Ga", 0.5, 0.8333, 0.4367], ["Ga", 0.5, 0.3333, 0.4367], ["Ga", 0.6667, 0.6667, 0.4367], ["Ga", 0.8333, 1.0, 0.4367], ["Ga", 0.6667, 0.1667, 0.4367], ["Ga", 0.8333, 0.5, 0.4367], ["Ga", 0.0, 0.8333, 0.4367], ["Ga", 1.0, 0.3333, 0.4367], ["N", 0.0, 0.5, 0.423], ["N", 0.1667, 0.8333, 0.423], ["N", 0.0, 0.0, 0.423], ["N", 0.1667, 0.3333, 0.423], ["N", 0.3333, 0.6667, 0.423], ["N", 0.3333, 0.1667, 0.423], ["N", 0.5, 0.5, 0.423], ["N", 0.6667, 0.8333, 0.423], ["N", 0.5, 0.0, 0.423], ["N", 0.6667, 0.3333, 0.423], ["N", 0.8333, 0.6667, 0.423], ["N", 0.8333, 0.1667, 0.423], ["Ga", 0.0, 0.5, 0.3808], ["Ga", 0.1667, 0.8333, 0.3808], ["Ga", 0.0, 0.0, 0.3808], ["Ga", 0.1667, 0.3333, 0.3808], ["Ga", 0.3333, 0.6667, 0.3808], ["Ga", 0.3333, 0.1667, 0.3808], ["Ga", 0.5, 0.5, 0.3808], ["Ga", 0.6667, 0.8333, 0.3808], ["Ga", 0.5, 0.0, 0.3808], ["Ga", 0.6667, 0.3333, 0.3808], ["Ga", 0.8333, 0.6667, 0.3808], ["Ga", 0.8333, 0.1667, 0.3808], ["N", 0.1667, 0.6667, 0.367], ["N", 0.3333, 1.0, 0.367], ["N", 0.1667, 0.1667, 0.367], ["N", 0.3333, 0.5, 0.367], ["N", 0.5, 0.8333, 0.367], ["N", 0.5, 0.3333, 0.367], ["N", 0.6667, 0.6667, 0.367], ["N", 0.8333, 1.0, 0.367], ["N", 0.6667, 0.1667, 0.367], ["N", 0.8333, 0.5, 0.367], ["N", 0.0, 0.8333, 0.367], ["N", 1.0, 0.3333, 0.367], ["H", 0.3333, 1.0, 0.345], ["H", 0.1667, 0.1667, 0.345], ["H", 0.3333, 0.5, 0.345], ["H", 0.5, 0.8333, 0.345], ["H", 0.6667, 0.6667, 0.345], ["H", 0.6667, 0.1667, 0.345], ["H", 0.8333, 0.5, 0.345], ["H", 0.0, 0.8333, 0.345], ["H", 1.0, 0.3333, 0.345], ["Ga", 0.0024, 0.5073, 0.9994], ["Ga", 0.1665, 0.8366, 0.0004], ["Ga", 0.9988, 0.9993, 0.0011], ["Ga", 0.1684, 0.3383, 0.9993], ["Ga", 0.3349, 0.6705, 0.0014], ["Ga", 0.3329, 0.1659, 0.0024], ["Ga", 0.4986, 0.4982, 0.998], ["Ga", 0.6694, 0.8376, 0.0004], ["Ga", 0.4997, 0.0016, 0.9997], ["Ga", 0.6641, 0.3309, 0.9983], ["Ga", 0.834, 0.6676, 0.0018], ["Ga", 0.8398, 0.1696, 0.9996], ["N", 0.1686, 0.671, 0.0141], ["N", 0.3333, 0.9985, 0.015], ["N", 0.1658, 0.1702, 0.0135], ["N", 0.3365, 0.5031, 0.0134], ["N", 0.5023, 0.8357, 0.014], ["N", 0.5, 0.3345, 0.0139], ["N", 0.6646, 0.6669, 0.0124], ["N", 0.8336, 0.0012, 0.0148], ["N", 0.6704, 0.1677, 0.0126], ["N", 0.8314, 0.497, 0.0134], ["N", 0.9999, 0.8339, 0.0151], ["N", 0.0024, 0.3401, 0.0132], ["Ga", 0.1667, 0.6673, 0.0561], ["Ga", 0.3334, 0.9992, 0.0565], ["Ga", 0.1664, 0.1674, 0.0559], ["Ga", 0.3342, 0.5001, 0.0557], ["Ga", 0.5006, 0.834, 0.056], ["Ga", 0.5007, 0.3341, 0.0558], ["Ga", 0.6658, 0.6664, 0.0555], ["Ga", 0.8333, 0.0002, 0.0563], ["Ga", 0.6674, 0.1671, 0.0552], ["Ga", 0.833, 0.4986, 0.0556], ["Ga", 0.0004, 0.8336, 0.0565], ["Ga", 0.0004, 0.3344, 0.0555], ["N", 0.0, 0.5, 0.0698], ["N", 0.1667, 0.8333, 0.0698], ["N", 0.0, 0.0, 0.0698], ["N", 0.1667, 0.3333, 0.0698], ["N", 0.3333, 0.6667, 0.0698], ["N", 0.3333, 0.1667, 0.0698], ["N", 0.5, 0.5, 0.0698], ["N", 0.6667, 0.8333, 0.0698], ["N", 0.5, 0.0, 0.0698], ["N", 0.6667, 0.3333, 0.0698], ["N", 0.8333, 0.6667, 0.0698], ["N", 0.8333, 0.1667, 0.0698], ["Ga", 0.0, 0.5, 0.1119], ["Ga", 0.1667, 0.8333, 0.1119], ["Ga", 0.0, 0.0, 0.1119], ["Ga", 0.1667, 0.3333, 0.1119], ["Ga", 0.3333, 0.6667, 0.1119], ["Ga", 0.3333, 0.1667, 0.1119], ["Ga", 0.5, 0.5, 0.1119], ["Ga", 0.6667, 0.8333, 0.1119], ["Ga", 0.5, 0.0, 0.1119], ["Ga", 0.6667, 0.3333, 0.1119], ["Ga", 0.8333, 0.6667, 0.1119], ["Ga", 0.8333, 0.1667, 0.1119], ["N", 0.1667, 0.6667, 0.1257], ["N", 0.3333, 1.0, 0.1257], ["N", 0.1667, 0.1667, 0.1257], ["N", 0.3333, 0.5, 0.1257], ["N", 0.5, 0.8333, 0.1257], ["N", 0.5, 0.3333, 0.1257], ["N", 0.6667, 0.6667, 0.1257], ["N", 0.8333, 1.0, 0.1257], ["N", 0.6667, 0.1667, 0.1257], ["N", 0.8333, 0.5, 0.1257], ["N", 0.0, 0.8333, 0.1257], ["N", 1.0, 0.3333, 0.1257], ["Ga", 0.1667, 0.6667, 0.1679], ["Ga", 0.3333, 1.0, 0.1679], ["Ga", 0.1667, 0.1667, 0.1679], ["Ga", 0.3333, 0.5, 0.1679], ["Ga", 0.5, 0.8333, 0.1679], ["Ga", 0.5, 0.3333, 0.1679], ["Ga", 0.6667, 0.6667, 0.1679], ["Ga", 0.8333, 1.0, 0.1679], ["Ga", 0.6667, 0.1667, 0.1679], ["Ga", 0.8333, 0.5, 0.1679], ["Ga", 0.0, 0.8333, 0.1679], ["Ga", 1.0, 0.3333, 0.1679], ["N", 0.0, 0.5, 0.1817], ["N", 0.1667, 0.8333, 0.1817], ["N", 0.0, 0.0, 0.1817], ["N", 0.1667, 0.3333, 0.1817], ["N", 0.3333, 0.6667, 0.1817], ["N", 0.3333, 0.1667, 0.1817], ["N", 0.5, 0.5, 0.1817], ["N", 0.6667, 0.8333, 0.1817], ["N", 0.5, 0.0, 0.1817], ["N", 0.6667, 0.3333, 0.1817], ["N", 0.8333, 0.6667, 0.1817], ["N", 0.8333, 0.1667, 0.1817], ["Ga", 0.0, 0.5, 0.2239], ["Ga", 0.1667, 0.8333, 0.2239], ["Ga", 0.0, 0.0, 0.2239], ["Ga", 0.1667, 0.3333, 0.2239], ["Ga", 0.3333, 0.6667, 0.2239], ["Ga", 0.3333, 0.1667, 0.2239], ["Ga", 0.5, 0.5, 0.2239], ["Ga", 0.6667, 0.8333, 0.2239], ["Ga", 0.5, 0.0, 0.2239], ["Ga", 0.6667, 0.3333, 0.2239], ["Ga", 0.8333, 0.6667, 0.2239], ["Ga", 0.8333, 0.1667, 0.2239], ["N", 0.1667, 0.6667, 0.2377], ["N", 0.3333, 1.0, 0.2377], ["N", 0.1667, 0.1667, 0.2377], ["N", 0.3333, 0.5, 0.2377], ["N", 0.5, 0.8333, 0.2377], ["N", 0.5, 0.3333, 0.2377], ["N", 0.6667, 0.6667, 0.2377], ["N", 0.8333, 1.0, 0.2377], ["N", 0.6667, 0.1667, 0.2377], ["N", 0.8333, 0.5, 0.2377], ["N", 0.0, 0.8333, 0.2377], ["N", 1.0, 0.3333, 0.2377], ["H", 0.3333, 1.0, 0.2597], ["H", 0.1667, 0.1667, 0.2597], ["H", 0.3333, 0.5, 0.2597], ["H", 0.5, 0.8333, 0.2597], ["H", 0.6667, 0.6667, 0.2597], ["H", 0.6667, 0.1667, 0.2597], ["H", 0.8333, 0.5, 0.2597], ["H", 0.0, 0.8333, 0.2597], ["H", 1.0, 0.3333, 0.2597], ["Ti", 0.184, 0.1048, 0.7278], ["Ti", 0.9529, 0.4915, 0.7623], ["Be", 0.281, 0.744, 0.7743], ["O", 0.9824, 0.0722, 0.8437], ["N", 0.3124, 0.5216, 0.8478], ["O", 0.8394, 0.556, 0.7482], ["O", 0.3007, 0.7692, 0.8156], ["O", 0.6005, 0.095, 0.7799], ["O", 0.2663, 0.3641, 0.7773], ["O", 0.5362, 0.0766, 0.9052], ["N", 0.4905, 0.9941, 0.9587], ["O", 0.5359, 0.533, 0.6446], ["O", 0.2621, 0.8261, 0.8772], ["Be", 0.4294, 0.915, 0.8878], ["Be", 0.6536, 0.4931, 0.6495], ["Be", 0.0049, 0.9363, 0.7725], ["Ti", 0.7043, 0.7813, 0.7802], ["O", 0.6272, 0.3138, 0.9591], ["O", 0.4984, 0.3583, 0.794], ["O", 0.8822, 0.7932, 0.7802], ["Ti", 0.504, 0.8468, 0.9438], ["O", 0.7407, 0.2339, 0.6904], ["Ti", 0.4056, 0.6472, 0.8161], ["Ti", 0.3129, 0.9022, 0.838], ["Ti", 0.1846, 0.5236, 0.9394], ["O", 0.5862, 0.6091, 0.8833], ["O", 0.3195, 0.1242, 0.9636], ["O", 0.268, 0.2301, 0.8361], ["Ti", 0.7935, 0.7226, 0.8921], ["O", 0.3265, 0.6276, 0.7784], ["O", 0.9355, 0.4596, 0.6432], ["O", 0.8858, 0.1552, 0.9615], ["O", 0.0396, 0.561, 0.9598], ["N", 0.0534, 0.0758, 0.7917], ["Be", 0.4401, 0.0281, 0.7841], ["Ti", 0.4705, 0.1474, 0.663], ["Ti", 0.622, 0.1627, 0.8704], ["O", 0.1854, 0.3239, 0.6419], ["O", 0.6778, 0.8719, 0.9594], ["O", 0.3294, 0.1425, 0.6431], ["O", 0.3821, 0.8989, 0.7648], ["Ti", 0.8866, 0.7302, 0.7361], ["N", 0.1829, 0.3776, 0.9586], ["O", 0.843, 0.6507, 0.9625], ["O", 0.62, 0.3396, 0.6461], ["O", 0.6755, 0.8516, 0.6434], ["Ti", 0.9725, 0.6461, 0.6666], ["O", 0.9843, 0.4122, 0.8527], ["O", 0.932, 0.4506, 0.7992], ["O", 0.939, 0.7231, 0.6977], ["O", 0.0892, 0.1969, 0.7395], ["Be", 0.5506, 0.9677, 0.7569], ["Ti", 0.5013, 0.2535, 0.8261], ["O", 0.5857, 0.4476, 0.8419], ["N", 0.5619, 0.6351, 0.8012], ["O", 0.5253, 0.7672, 0.8469], ["O", 0.9644, 0.0164, 0.6469], ["O", 0.8601, 0.19, 0.8114], ["O", 0.7603, 0.9127, 0.8131], ["O", 0.1941, 0.1572, 0.6906], ["O", 0.6525, 0.2278, 0.8282], ["O", 0.9674, 0.362, 0.7426], ["Ti", 0.2307, 0.3362, 0.8619], ["O", 0.8062, 0.6168, 0.6451], ["O", 0.493, 0.32, 0.9193], ["O", 0.3057, 0.7826, 0.7076], ["O", 0.0062, 0.3756, 0.919], ["O", 0.1326, 0.9012, 0.8432], ["Ti", 0.4668, 0.1348, 0.9374], ["Ti", 0.0683, 0.7779, 0.8794], ["Ti", 0.8883, 0.0709, 0.8786], ["Ti", 0.5209, 0.6879, 0.6589], ["O", 0.2923, 0.0278, 0.9156], ["O", 0.0688, 0.2346, 0.8859], ["Be", 0.8434, 0.9932, 0.9509], ["Ti", 0.9024, 0.3258, 0.6726], ["Ti", 0.0266, 0.2254, 0.9312], ["O", 0.8794, 0.6867, 0.8648], ["O", 0.6245, 0.8754, 0.7603], ["O", 0.1313, 0.8377, 0.9603], ["N", 0.3131, 0.5268, 0.9128], ["Be", 0.3736, 0.3117, 0.7731], ["O", 0.0168, 0.6049, 0.9011], ["O", 0.7735, 0.872, 0.8719], ["O", 0.1317, 0.6553, 0.7548], ["O", 0.1073, 0.7721, 0.6447], ["O", 0.3689, 0.3665, 0.8856], ["O", 0.1832, 0.1936, 0.9283], ["O", 0.3264, 0.1892, 0.7521], ["Be", 0.8051, 0.997, 0.6583], ["O", 0.3457, 0.6893, 0.9606], ["O", 0.0247, 0.2802, 0.6916], ["Be", 0.6872, 0.8437, 0.8419], ["Ti", 0.0878, 0.1878, 0.6662], ["O", 0.7645, 0.9926, 0.6925], ["Be", 0.0713, 0.3242, 0.726], ["Be", 0.6935, 0.084, 0.7011], ["O", 0.7211, 0.5514, 0.9142], ["Ti", 0.1221, 0.0573, 0.8266], ["N", 0.9987, 0.8314, 0.9106], ["Be", 0.71, 0.1639, 0.8032], ["Be", 0.8967, 0.0666, 0.8125], ["O", 0.3714, 0.0615, 0.8115], ["Ti", 0.4375, 0.6364, 0.8789], ["O", 0.4025, 0.0664, 0.6974], ["Be", 0.929, 0.3487, 0.8211], ["O", 0.981, 0.9834, 0.9616], ["O", 0.483, 0.2218, 0.8661], ["O", 0.7927, 0.1626, 0.8759], ["O", 0.4715, 0.8109, 0.9044], ["O", 0.7317, 0.3618, 0.8838], ["Ti", 0.178, 0.6159, 0.7175], ["O", 0.8847, 0.0387, 0.9175], ["O", 0.8539, 0.1675, 0.6459], ["Ti", 0.3451, 0.3831, 0.9291], ["O", 0.4956, 0.476, 0.9576], ["Ti", 0.6533, 0.8456, 0.7199], ["Ti", 0.5788, 0.4169, 0.8826], ["Ti", 0.9216, 0.4157, 0.8864], ["Be", 0.1314, 0.2195, 0.7719], ["Be", 0.5608, 0.498, 0.8117], ["O", 0.0597, 0.9252, 0.742], ["O", 0.4918, 0.982, 0.8558], ["O", 0.5209, 0.7067, 0.6967], ["Be", 0.2795, 0.4931, 0.7607], ["O", 0.0271, 0.5357, 0.692], ["N", 0.7301, 0.7479, 0.7357], ["Ti", 0.1563, 0.0086, 0.9381], ["O", 0.3685, 0.6693, 0.643], ["O", 0.2254, 0.4817, 0.7289], ["Ti", 0.9848, 0.6823, 0.9406], ["Be", 0.6106, 0.4332, 0.9411], ["O", 0.5088, 0.029, 0.6444], ["O", 0.5686, 0.9875, 0.7212], ["Be", 0.4128, 0.9423, 0.7104]]}, "structure_after_r2scan": {"lattice_angstrom": [[9.567, 5.524, 0.0], [-9.567, 5.524, 0.0], [0.0, 0.0, 46.402]], "sites_fractional": [["Ga", 0.9927, 0.4944, 0.6047], ["Ga", 0.1613, 0.8274, 0.6065], ["Ga", 0.9949, 0.0002, 0.6067], ["Ga", 0.1682, 0.3321, 0.6031], ["Ga", 0.3333, 0.6661, 0.6042], ["Ga", 0.3298, 0.1618, 0.6043], ["Ga", 0.4982, 0.4992, 0.6039], ["Ga", 0.6679, 0.8374, 0.6027], ["Ga", 0.4988, 0.0001, 0.6053], ["Ga", 0.6622, 0.332, 0.6062], ["Ga", 0.8307, 0.6635, 0.6053], ["Ga", 0.8355, 0.1694, 0.6059], ["N", 0.1634, 0.6616, 0.5918], ["N", 0.328, 0.9921, 0.5912], ["N", 0.1627, 0.161, 0.5908], ["N", 0.334, 0.4999, 0.5903], ["N", 0.4993, 0.8351, 0.5905], ["N", 0.4964, 0.332, 0.5907], ["N", 0.6667, 0.668, 0.5907], ["N", 0.8335, 0.0035, 0.5906], ["N", 0.6682, 0.1692, 0.592], ["N", 0.8281, 0.4973, 0.5904], ["N", 0.996, 0.8333, 0.5926], ["N", 0.0007, 0.3329, 0.5909], ["Ga", 0.1661, 0.6661, 0.5493], ["Ga", 0.3324, 0.9984, 0.5492], ["Ga", 0.1659, 0.1651, 0.5489], ["Ga", 0.3337, 0.5001, 0.5484], ["Ga", 0.4998, 0.8341, 0.5487], ["Ga", 0.4998, 0.3331, 0.5489], ["Ga", 0.6672, 0.6668, 0.5487], ["Ga", 0.8342, 0.0012, 0.5488], ["Ga", 0.6673, 0.1676, 0.5495], ["Ga", 0.8321, 0.4993, 0.5488], ["Ga", 0.9995, 0.8338, 0.5497], ["Ga", 0.9997, 0.3333, 0.5489], ["N", 0.0, 0.5, 0.5349], ["N", 0.1667, 0.8333, 0.5349], ["N", 0.0, 0.0, 0.5349], ["N", 0.1667, 0.3333, 0.5349], ["N", 0.3333, 0.6667, 0.5349], ["N", 0.3333, 0.1667, 0.5349], ["N", 0.5, 0.5, 0.5349], ["N", 0.6667, 0.8333, 0.5349], ["N", 0.5, 0.0, 0.5349], ["N", 0.6667, 0.3333, 0.5349], ["N", 0.8333, 0.6667, 0.5349], ["N", 0.8333, 0.1667, 0.5349], ["Ga", 0.0, 0.5, 0.4927], ["Ga", 0.1667, 0.8333, 0.4927], ["Ga", 0.0, 0.0, 0.4927], ["Ga", 0.1667, 0.3333, 0.4927], ["Ga", 0.3333, 0.6667, 0.4927], ["Ga", 0.3333, 0.1667, 0.4927], ["Ga", 0.5, 0.5, 0.4927], ["Ga", 0.6667, 0.8333, 0.4927], ["Ga", 0.5, 0.0, 0.4927], ["Ga", 0.6667, 0.3333, 0.4927], ["Ga", 0.8333, 0.6667, 0.4927], ["Ga", 0.8333, 0.1667, 0.4927], ["N", 0.1667, 0.6667, 0.4789], ["N", 0.3333, 1.0, 0.4789], ["N", 0.1667, 0.1667, 0.4789], ["N", 0.3333, 0.5, 0.4789], ["N", 0.5, 0.8333, 0.4789], ["N", 0.5, 0.3333, 0.4789], ["N", 0.6667, 0.6667, 0.4789], ["N", 0.8333, 1.0, 0.4789], ["N", 0.6667, 0.1667, 0.4789], ["N", 0.8333, 0.5, 0.4789], ["N", 0.0, 0.8333, 0.4789], ["N", 1.0, 0.3333, 0.4789], ["Ga", 0.1667, 0.6667, 0.4367], ["Ga", 0.3333, 1.0, 0.4367], ["Ga", 0.1667, 0.1667, 0.4367], ["Ga", 0.3333, 0.5, 0.4367], ["Ga", 0.5, 0.8333, 0.4367], ["Ga", 0.5, 0.3333, 0.4367], ["Ga", 0.6667, 0.6667, 0.4367], ["Ga", 0.8333, 1.0, 0.4367], ["Ga", 0.6667, 0.1667, 0.4367], ["Ga", 0.8333, 0.5, 0.4367], ["Ga", 0.0, 0.8333, 0.4367], ["Ga", 1.0, 0.3333, 0.4367], ["N", 0.0, 0.5, 0.423], ["N", 0.1667, 0.8333, 0.423], ["N", 0.0, 0.0, 0.423], ["N", 0.1667, 0.3333, 0.423], ["N", 0.3333, 0.6667, 0.423], ["N", 0.3333, 0.1667, 0.423], ["N", 0.5, 0.5, 0.423], ["N", 0.6667, 0.8333, 0.423], ["N", 0.5, 0.0, 0.423], ["N", 0.6667, 0.3333, 0.423], ["N", 0.8333, 0.6667, 0.423], ["N", 0.8333, 0.1667, 0.423], ["Ga", 0.0, 0.5, 0.3808], ["Ga", 0.1667, 0.8333, 0.3808], ["Ga", 0.0, 0.0, 0.3808], ["Ga", 0.1667, 0.3333, 0.3808], ["Ga", 0.3333, 0.6667, 0.3808], ["Ga", 0.3333, 0.1667, 0.3808], ["Ga", 0.5, 0.5, 0.3808], ["Ga", 0.6667, 0.8333, 0.3808], ["Ga", 0.5, 0.0, 0.3808], ["Ga", 0.6667, 0.3333, 0.3808], ["Ga", 0.8333, 0.6667, 0.3808], ["Ga", 0.8333, 0.1667, 0.3808], ["N", 0.1667, 0.6667, 0.367], ["N", 0.3333, 1.0, 0.367], ["N", 0.1667, 0.1667, 0.367], ["N", 0.3333, 0.5, 0.367], ["N", 0.5, 0.8333, 0.367], ["N", 0.5, 0.3333, 0.367], ["N", 0.6667, 0.6667, 0.367], ["N", 0.8333, 1.0, 0.367], ["N", 0.6667, 0.1667, 0.367], ["N", 0.8333, 0.5, 0.367], ["N", 0.0, 0.8333, 0.367], ["N", 1.0, 0.3333, 0.367], ["H", 0.3333, 1.0, 0.345], ["H", 0.1667, 0.1667, 0.345], ["H", 0.3333, 0.5, 0.345], ["H", 0.5, 0.8333, 0.345], ["H", 0.6667, 0.6667, 0.345], ["H", 0.6667, 0.1667, 0.345], ["H", 0.8333, 0.5, 0.345], ["H", 0.0, 0.8333, 0.345], ["H", 1.0, 0.3333, 0.345], ["Ga", 0.0036, 0.5071, 0.9993], ["Ga", 0.1674, 0.8363, 0.0003], ["Ga", 1.0, 0.9988, 0.0008], ["Ga", 0.1701, 0.3386, 0.999], ["Ga", 0.3365, 0.6707, 0.0012], ["Ga", 0.3343, 0.1654, 0.002], ["Ga", 0.5002, 0.4978, 0.9978], ["Ga", 0.6707, 0.8378, 0.0], ["Ga", 0.5009, 0.0018, 0.9994], ["Ga", 0.6654, 0.3307, 0.998], ["Ga", 0.8355, 0.6675, 0.0014], ["Ga", 0.8413, 0.1692, 0.9992], ["N", 0.1701, 0.6711, 0.014], ["N", 0.3344, 0.9984, 0.0148], ["N", 0.1673, 0.1701, 0.0133], ["N", 0.3382, 0.5034, 0.0133], ["N", 0.5039, 0.8361, 0.0139], ["N", 0.5012, 0.3341, 0.0137], ["N", 0.666, 0.667, 0.0123], ["N", 0.835, 0.0011, 0.0146], ["N", 0.6718, 0.1677, 0.0125], ["N", 0.8327, 0.497, 0.0133], ["N", 0.0011, 0.8337, 0.015], ["N", 0.004, 0.34, 0.013], ["Ga", 0.1669, 0.6674, 0.056], ["Ga", 0.3334, 0.9992, 0.0564], ["Ga", 0.1665, 0.1674, 0.0557], ["Ga", 0.3343, 0.5001, 0.0556], ["Ga", 0.5008, 0.8342, 0.0559], ["Ga", 0.5008, 0.334, 0.0557], ["Ga", 0.6659, 0.6665, 0.0553], ["Ga", 0.8333, 0.0002, 0.0562], ["Ga", 0.6676, 0.1671, 0.0551], ["Ga", 0.833, 0.4987, 0.0555], ["Ga", 0.0004, 0.8336, 0.0564], ["Ga", 0.0005, 0.3344, 0.0554], ["N", 0.0, 0.5, 0.0698], ["N", 0.1667, 0.8333, 0.0698], ["N", 0.0, 0.0, 0.0698], ["N", 0.1667, 0.3333, 0.0698], ["N", 0.3333, 0.6667, 0.0698], ["N", 0.3333, 0.1667, 0.0698], ["N", 0.5, 0.5, 0.0698], ["N", 0.6667, 0.8333, 0.0698], ["N", 0.5, 0.0, 0.0698], ["N", 0.6667, 0.3333, 0.0698], ["N", 0.8333, 0.6667, 0.0698], ["N", 0.8333, 0.1667, 0.0698], ["Ga", 0.0, 0.5, 0.1119], ["Ga", 0.1667, 0.8333, 0.1119], ["Ga", 0.0, 0.0, 0.1119], ["Ga", 0.1667, 0.3333, 0.1119], ["Ga", 0.3333, 0.6667, 0.1119], ["Ga", 0.3333, 0.1667, 0.1119], ["Ga", 0.5, 0.5, 0.1119], ["Ga", 0.6667, 0.8333, 0.1119], ["Ga", 0.5, 0.0, 0.1119], ["Ga", 0.6667, 0.3333, 0.1119], ["Ga", 0.8333, 0.6667, 0.1119], ["Ga", 0.8333, 0.1667, 0.1119], ["N", 0.1667, 0.6667, 0.1257], ["N", 0.3333, 1.0, 0.1257], ["N", 0.1667, 0.1667, 0.1257], ["N", 0.3333, 0.5, 0.1257], ["N", 0.5, 0.8333, 0.1257], ["N", 0.5, 0.3333, 0.1257], ["N", 0.6667, 0.6667, 0.1257], ["N", 0.8333, 1.0, 0.1257], ["N", 0.6667, 0.1667, 0.1257], ["N", 0.8333, 0.5, 0.1257], ["N", 0.0, 0.8333, 0.1257], ["N", 1.0, 0.3333, 0.1257], ["Ga", 0.1667, 0.6667, 0.1679], ["Ga", 0.3333, 1.0, 0.1679], ["Ga", 0.1667, 0.1667, 0.1679], ["Ga", 0.3333, 0.5, 0.1679], ["Ga", 0.5, 0.8333, 0.1679], ["Ga", 0.5, 0.3333, 0.1679], ["Ga", 0.6667, 0.6667, 0.1679], ["Ga", 0.8333, 1.0, 0.1679], ["Ga", 0.6667, 0.1667, 0.1679], ["Ga", 0.8333, 0.5, 0.1679], ["Ga", 0.0, 0.8333, 0.1679], ["Ga", 1.0, 0.3333, 0.1679], ["N", 0.0, 0.5, 0.1817], ["N", 0.1667, 0.8333, 0.1817], ["N", 0.0, 0.0, 0.1817], ["N", 0.1667, 0.3333, 0.1817], ["N", 0.3333, 0.6667, 0.1817], ["N", 0.3333, 0.1667, 0.1817], ["N", 0.5, 0.5, 0.1817], ["N", 0.6667, 0.8333, 0.1817], ["N", 0.5, 0.0, 0.1817], ["N", 0.6667, 0.3333, 0.1817], ["N", 0.8333, 0.6667, 0.1817], ["N", 0.8333, 0.1667, 0.1817], ["Ga", 0.0, 0.5, 0.2239], ["Ga", 0.1667, 0.8333, 0.2239], ["Ga", 0.0, 0.0, 0.2239], ["Ga", 0.1667, 0.3333, 0.2239], ["Ga", 0.3333, 0.6667, 0.2239], ["Ga", 0.3333, 0.1667, 0.2239], ["Ga", 0.5, 0.5, 0.2239], ["Ga", 0.6667, 0.8333, 0.2239], ["Ga", 0.5, 0.0, 0.2239], ["Ga", 0.6667, 0.3333, 0.2239], ["Ga", 0.8333, 0.6667, 0.2239], ["Ga", 0.8333, 0.1667, 0.2239], ["N", 0.1667, 0.6667, 0.2377], ["N", 0.3333, 1.0, 0.2377], ["N", 0.1667, 0.1667, 0.2377], ["N", 0.3333, 0.5, 0.2377], ["N", 0.5, 0.8333, 0.2377], ["N", 0.5, 0.3333, 0.2377], ["N", 0.6667, 0.6667, 0.2377], ["N", 0.8333, 1.0, 0.2377], ["N", 0.6667, 0.1667, 0.2377], ["N", 0.8333, 0.5, 0.2377], ["N", 0.0, 0.8333, 0.2377], ["N", 1.0, 0.3333, 0.2377], ["H", 0.3333, 1.0, 0.2597], ["H", 0.1667, 0.1667, 0.2597], ["H", 0.3333, 0.5, 0.2597], ["H", 0.5, 0.8333, 0.2597], ["H", 0.6667, 0.6667, 0.2597], ["H", 0.6667, 0.1667, 0.2597], ["H", 0.8333, 0.5, 0.2597], ["H", 0.0, 0.8333, 0.2597], ["H", 1.0, 0.3333, 0.2597], ["Ti", 0.1911, 0.1067, 0.7272], ["Ti", 0.957, 0.493, 0.7634], ["Be", 0.2869, 0.7428, 0.7742], ["O", 0.9888, 0.074, 0.8432], ["N", 0.3181, 0.5172, 0.847], ["O", 0.8465, 0.5571, 0.7476], ["O", 0.3048, 0.7667, 0.8155], ["O", 0.6065, 0.0918, 0.78], ["O", 0.2734, 0.3648, 0.7771], ["O", 0.5358, 0.0723, 0.905], ["N", 0.4914, 0.993, 0.9585], ["O", 0.5406, 0.5337, 0.6444], ["O", 0.2665, 0.8234, 0.877], ["Be", 0.4333, 0.9132, 0.8874], ["Be", 0.657, 0.4922, 0.6499], ["Be", 0.0113, 0.9368, 0.7718], ["Ti", 0.7118, 0.7818, 0.7799], ["O", 0.6306, 0.3132, 0.9589], ["O", 0.5036, 0.3555, 0.794], ["O", 0.8889, 0.7936, 0.7795], ["Ti", 0.5055, 0.8461, 0.9434], ["O", 0.7435, 0.2333, 0.6907], ["Ti", 0.4116, 0.6439, 0.8153], ["Ti", 0.316, 0.8989, 0.8379], ["Ti", 0.1875, 0.5223, 0.9392], ["O", 0.5893, 0.6072, 0.8832], ["O", 0.3219, 0.1245, 0.9632], ["O", 0.2749, 0.2282, 0.8359], ["Ti", 0.7983, 0.7217, 0.8921], ["O", 0.3337, 0.6276, 0.7779], ["O", 0.9382, 0.4585, 0.6432], ["O", 0.8871, 0.1542, 0.9612], ["O", 0.0408, 0.559, 0.9598], ["N", 0.0603, 0.0756, 0.7912], ["Be", 0.4462, 0.0254, 0.7842], ["Ti", 0.4719, 0.1456, 0.6632], ["Ti", 0.6251, 0.1596, 0.8701], ["O", 0.1844, 0.322, 0.642], ["O", 0.6793, 0.872, 0.9592], ["O", 0.3328, 0.1422, 0.6431], ["O", 0.3874, 0.8974, 0.7646], ["Ti", 0.8954, 0.7322, 0.7358], ["N", 0.1869, 0.3772, 0.9582], ["O", 0.8444, 0.6497, 0.9622], ["O", 0.6231, 0.3393, 0.6461], ["O", 0.6777, 0.8519, 0.6433], ["Ti", 0.977, 0.6461, 0.6665], ["O", 0.9864, 0.4112, 0.8533], ["O", 0.9305, 0.4502, 0.8003], ["O", 0.949, 0.7266, 0.6976], ["O", 0.0956, 0.1982, 0.7394], ["Be", 0.5554, 0.9655, 0.7568], ["Ti", 0.5023, 0.25, 0.8263], ["O", 0.5917, 0.4462, 0.842], ["N", 0.5691, 0.633, 0.8008], ["O", 0.5279, 0.7642, 0.8465], ["O", 0.9655, 0.0152, 0.6468], ["O", 0.8647, 0.1905, 0.8116], ["O", 0.765, 0.9127, 0.8129], ["O", 0.1973, 0.1578, 0.6899], ["O", 0.6548, 0.2247, 0.8283], ["O", 0.9778, 0.3685, 0.7432], ["Ti", 0.2334, 0.3314, 0.8616], ["O", 0.8095, 0.6165, 0.6451], ["O", 0.4946, 0.3176, 0.9192], ["O", 0.3064, 0.7801, 0.7077], ["O", 0.0079, 0.3743, 0.9191], ["O", 0.1374, 0.9011, 0.8434], ["Ti", 0.4673, 0.1327, 0.9366], ["Ti", 0.0729, 0.7783, 0.8793], ["Ti", 0.8921, 0.0679, 0.8781], ["Ti", 0.5246, 0.6879, 0.6589], ["O", 0.293, 0.0264, 0.9152], ["O", 0.0703, 0.2326, 0.8859], ["Be", 0.8458, 0.9928, 0.9508], ["Ti", 0.9062, 0.3278, 0.6732], ["Ti", 0.0278, 0.2237, 0.9308], ["O", 0.8855, 0.6856, 0.865], ["O", 0.6282, 0.8716, 0.7599], ["O", 0.1347, 0.8375, 0.9602], ["N", 0.3147, 0.5245, 0.9125], ["Be", 0.3807, 0.3128, 0.7726], ["O", 0.0232, 0.6069, 0.9017], ["O", 0.7778, 0.8686, 0.8711], ["O", 0.1365, 0.6552, 0.7557], ["O", 0.1107, 0.771, 0.6443], ["O", 0.3721, 0.3659, 0.8854], ["O", 0.1834, 0.1905, 0.9279], ["O", 0.3351, 0.1936, 0.751], ["Be", 0.8075, 0.9962, 0.6582], ["O", 0.3487, 0.6886, 0.9605], ["O", 0.0276, 0.2811, 0.6921], ["Be", 0.6906, 0.8416, 0.8415], ["Ti", 0.0865, 0.1867, 0.6663], ["O", 0.7676, 0.993, 0.6923], ["Be", 0.0785, 0.326, 0.7261], ["Be", 0.6965, 0.0835, 0.7011], ["O", 0.724, 0.5489, 0.9139], ["Ti", 0.1272, 0.0559, 0.826], ["N", 0.0012, 0.8316, 0.9104], ["Be", 0.7145, 0.1627, 0.8034], ["Be", 0.9004, 0.067, 0.8128], ["O", 0.3762, 0.0585, 0.8113], ["Ti", 0.4413, 0.6343, 0.8782], ["O", 0.4019, 0.0625, 0.6973], ["Be", 0.93, 0.3478, 0.8218], ["O", 0.9811, 0.981, 0.9615], ["O", 0.4859, 0.2203, 0.8663], ["O", 0.7913, 0.1532, 0.8749], ["O", 0.4752, 0.8099, 0.9042], ["O", 0.7348, 0.3581, 0.8839], ["Ti", 0.1789, 0.6137, 0.7181], ["O", 0.8865, 0.0371, 0.9174], ["O", 0.858, 0.1684, 0.6462], ["Ti", 0.3469, 0.3814, 0.929], ["O", 0.4975, 0.4734, 0.9575], ["Ti", 0.6576, 0.8452, 0.7197], ["Ti", 0.5826, 0.4154, 0.8824], ["Ti", 0.9255, 0.4193, 0.887], ["Be", 0.1385, 0.2205, 0.7716], ["Be", 0.5684, 0.4952, 0.8117], ["O", 0.0662, 0.9279, 0.7415], ["O", 0.4951, 0.9802, 0.8555], ["O", 0.5245, 0.7072, 0.6967], ["Be", 0.2863, 0.493, 0.7602], ["O", 0.0297, 0.5342, 0.6918], ["N", 0.7379, 0.7493, 0.7347], ["Ti", 0.1578, 0.0071, 0.9381], ["O", 0.3723, 0.6686, 0.6429], ["O", 0.2321, 0.4824, 0.7286], ["Ti", 0.9877, 0.6813, 0.9408], ["Be", 0.6107, 0.4295, 0.941], ["O", 0.5122, 0.0294, 0.6443], ["O", 0.5713, 0.9868, 0.7211], ["Be", 0.4149, 0.9405, 0.7106]]}, "definitions": "The barrier for holes is the channel's valence edge less the insulator's, and that for electrons is the insulator's conduction edge less the channel's. By our own rule, the glass's valence edge passes over one filled level for every 20 anions, which in oxides usually puts it 0.2 to 0.7 eV under the highest, and with nitrogen can put it further. Its conduction edge passes over up to as many empty levels that are spread over fewer than ten atoms.", "run_times": ["r²SCAN and HSE06 on the channel's crystal (4 atoms): 11 s on 16 vCPUs (Intel Xeon).", "melt, quench and vibrations of the glass with PET-MAD, 6 runs (114 atoms): 1,135 to 1,305 s each on 4 vCPUs (Intel Xeon).", "r²SCAN relaxation of the glass in the DFT code, 6 runs (114 atoms): 187 to 464 s each on 16 vCPUs (AMD EPYC).", "levels of the glass in the DFT code, once with HSE06 and twice with dielectric-dependent PBE0, 6 runs (114 atoms): 283 to 493 s each on 16 vCPUs (AMD EPYC, Intel Xeon).", "melt and quench of the insulator on the channel with PET-MAD, 10 runs (303 atoms): 964 to 3,722 s each on 16 vCPUs (AMD EPYC, Intel Xeon).", "r²SCAN relaxation of the stack in the DFT code, 10 runs (393 atoms): 334 to 691 s each on 16 vCPUs (AMD EPYC, Intel Xeon)."]}